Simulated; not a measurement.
{"formula": "Cu2NiTe3", "space_group": "P2_1/m", "property": "optical response and colour of a metal", "method": {"name": "r²SCAN+rVV10", "program": "dft", "known_error": "In our tests on 21 metals, its reflectance near 633 nm missed the measured one by 4 percentage points in the median, but by 19 to 28 in copper, TiN and AuAl₂, and in an earlier test by 38 in VN."}, "notes": ["The spectrum is that of independent particles, without local fields or spin–orbit coupling. The free electrons' damping isn't calculated, but taken as 0.1 eV. The transitions between bands are smeared by 0.1 eV, and their lifetimes, which would smooth peaks and dips, are left out.", "A reflectance is a flat surface's at normal incidence, and the colour is that of its mirror reflection in daylight. They and ε are means over polarisations. The film is free-standing and has that mean ε, and the sunlight is AM1.5G. The sphere is far smaller than the wavelength, and a value for a range is a mean over photon energy. The dip is the lowest clear local minimum from 390 to 750 nm, and its place is only rough.", "r²SCAN+rVV10 puts the filled d bands of Cu too high, so any transitions from them begin too low, in a true metal by some tenths of an eV. Local fields would change ε most for light polarised perpendicular to its layers.", "The lowest plasmon is taken as the first energy at which ε₁ rises through zero with an ε₂ under 2, or under 5 if that zero is sharp. The strongest peak of energy loss can lie far higher. Over 8 eV ε₁ often grazes zero, so the plasmon can be many eV wide, and another zero could have counted. Its energy hasn't been tested against measurement."], "structure": {"cell": {"a": 7.405, "b": 3.737, "c": 9.737, "beta": 106.89}, "sites": [["Cu", "2e", 0.1065, 0.25, 0.0885], ["Cu", "2e", 0.6951, 0.25, 0.7113], ["Ni", "2e", 0.5421, 0.25, 0.4277], ["Te", "2e", 0.0669, 0.25, 0.8157], ["Te", "2e", 0.2326, 0.25, 0.4931], ["Te", "2e", 0.466, 0.25, 0.1627]], "relaxed_in": "r²SCAN+rVV10", "starting_structure": "a calculated one from the Open Quantum Materials Database"}, "values": {"unscreened_plasma_energy_of_free_electrons_eV": 3.65, "least_unscreened_plasma_energy_over_polarisations_eV": 2.12, "polarisation_of_plasmon_and_onset": "in the direction in which the crystal conducts best", "lowest_plasmon_eV": 16.89, "interband_onset_eV": null, "reflectance_percent": {"450 nm": 30, "550 nm": 47, "633 nm": 60, "650 nm": 60}, "permittivity_at_633_nm": {"ε1": -6.7, "ε2": 9.0}, "dip_in_reflectance": {"wavelength_nm": 400, "reflectance_percent": 26}, "interband_ε2": {"0.5 eV": 60, "0.75 eV": 38, "1 eV": 36, "1.25 eV": 23, "1.5 eV": 15, "2 eV": 8.1, "3 eV": 4.1, "5 eV": 7.9}, "plasmonic_quality_−ε1/ε2_at_633_nm": 0.75, "colour_CIELAB": {"L*": 75, "a*": 5, "b*": 21, "C*": 22}, "sunlight_absorbed_by_an_opaque_piece_percent": 43, "daylight_through_a_10_nm_film_percent": 52, "width_of_hyperbolic_range_eV": 0.0, "absorption_of_a_small_sphere_in_water_um2_per_um3": {"400 to 700 nm": 29, "700 to 1350 nm": 6.4}, "mean_interband_ε2_from_800_to_2500_nm": 32}, "ground_state": {"method": "r²SCAN+rVV10", "program": "dft", "energy_above_hull_meV_per_atom": 79, "magnetic_order": "none"}, "notes_on_the_results": {"notes": ["The free electrons' plasma energy is 3.65 eV (4.8 along b, 3.6 at 40° from c and 2.1 at 23° from a). The plasmon is given for light polarised in the direction in which the crystal conducts best. That polarisation's ε₁ first rises through zero at 2.91 eV, but with an ε₂ of 4.9 that is too damped to count as a plasmon. With such a loss a zero counts only if its width is under a fifth of its energy, and this one's width is 1.88 eV. The lowest zero that is sharp, or has little loss, is the plasmon at 16.89 eV.", "Up to 8 eV, the mean ε₂ of the transitions between bands has a local peak of 9.8 at 4.1 eV. For light polarised in the direction in which the crystal conducts best, the ε₂ of the transitions between bands is already over 1 at 0.3 eV, the lowest energy that is looked at, so no onset is given. A clear window, in which it stays under 1 just above the plasmon, is looked for only where the plasmon lies under 5 eV.", "At 633 nm, by axis, ε is −9.2 + 8.4i along b, −8.4 + 10i nearly perpendicular to the ab plane and −2.5 + 8.0i at 10° from a. Depending on the polarisation, the reflectance runs from 48 to 68%, a contrast of 21 points by the unrounded values.", "Between 0.5 and 5 eV, a small sphere of it in water absorbs with its most prominent peak at 2.44 eV, where its cross-section for each volume is 37 μm² per μm³ and ε is −3.3 + 5.5i for the polarisation that absorbs most. By 5 eV that cross-section has risen further, to 48. The sphere's plasmon needs ε₁ near −3.5 and a small ε₂.", "From 4.76 eV to 5.57 eV, ε₁ is negative for one polarisation and positive for another, and that is the widest of several such stretches. But to count as hyperbolic it has to be larger in size than ε₂ in both, and no such range is 0.05 eV wide. Within that stretch it comes nearest at 5.28 eV, where ε is −0.96 + 7.6i at 32° from a and 1.2 + 7.6i along b."]}, "run_times": {"this_property": ["r²SCAN+rVV10 single point with independent-particle optics (12 atoms, 240 k-points, 120-point k-mesh for the optics, 190 bands, k·p interpolation between the k-points): 38 s on 16 vCPUs (AMD EPYC)."]}}